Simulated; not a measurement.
{"formula": "CuAl6(PO4)4(OH)8·4H2O", "space_group": "P-1", "property": "electric field gradients and quadrupole couplings", "method": {"name": "r²SCAN+U (U = 3 eV on Cu)", "program": "dft", "known_error": "In our tests on 74 crystals, none a known magnet or with a U, 83 quadrupole couplings lay typically 10% from the measured ones, but small ones can be far off, and in four salts with nearly degenerate d orbitals Fe's Mössbauer splittings were mostly 1.6 to 3 times too large."}, "notes": ["The gradients are for atoms at rest. Vzz is the tensor's principal value of largest size. A coupling is the size of eQVzz/h, for the isotope's tabulated quadrupole moment Q (Stone, IAEA, INDC(NDS)-0833, 2021). A site's number counts its element's sites in the structure's order.", "The gradients are those of the magnetic state, whose order, uneven filling of the orbitals or slight distortion can give a site a gradient or an asymmetry that the structure's symmetry forbids. Where it makes a site's atoms differ, the largest is given. An NQR line leaves out the hyperfine field of that order, which would split it.", "Our tests had no ²H. Where water or a CH₃, NH₃ or NH₄ group turns, a measured coupling is an average, and can be far smaller.", "The remaining notes are on the crystal's structure and ground state.", "In our tests on ten oxides and oxychlorides of divalent Cu, the gap in r²SCAN with a U missed measured ones by 0.4 eV on average, and was from 1.0 too narrow to 0.4 too wide.", "r²SCAN+U can choose the wrong magnetic order, or give one to a crystal that really has none."], "caution": "The crystal's structure or ground state is in some doubt; see the notes after the results.", "values": {"sites": {"Cu": {"Vzz_1e21_V_per_m2": -15.1, "asymmetry": 0.36, "Vzz_axis": "at 88° to its shortest bond (to O)", "isotope": "63Cu", "quadrupole_coupling_size_MHz": 80.4, "highest_NQR_line_MHz": 41.0}, "Al1": {"Vzz_1e21_V_per_m2": 0.81, "asymmetry": 0.64, "isotope": "27Al", "quadrupole_coupling_size_MHz": 2.87, "highest_NQR_line_MHz": 0.806}, "Al2": {"Vzz_1e21_V_per_m2": -2.08, "asymmetry": 0.54, "isotope": "27Al", "quadrupole_coupling_size_MHz": 7.37, "highest_NQR_line_MHz": 2.1}, "Al3": {"Vzz_1e21_V_per_m2": -1.89, "asymmetry": 0.7, "isotope": "27Al", "quadrupole_coupling_size_MHz": 6.71, "highest_NQR_line_MHz": 1.87}, "H1": {"Vzz_1e21_V_per_m2": 3.93, "asymmetry": 0.04, "isotope": "2H", "quadrupole_coupling_size_MHz": 0.272, "highest_NQR_line_MHz": 0.206}, "H2": {"Vzz_1e21_V_per_m2": 3.42, "asymmetry": 0.1, "isotope": "2H", "quadrupole_coupling_size_MHz": 0.237, "highest_NQR_line_MHz": 0.183}, "H3": {"Vzz_1e21_V_per_m2": 3.87, "asymmetry": 0.06, "isotope": "2H", "quadrupole_coupling_size_MHz": 0.267, "highest_NQR_line_MHz": 0.204}, "H4": {"Vzz_1e21_V_per_m2": 3.37, "asymmetry": 0.11, "isotope": "2H", "quadrupole_coupling_size_MHz": 0.233, "highest_NQR_line_MHz": 0.182}, "H5": {"Vzz_1e21_V_per_m2": 3.08, "asymmetry": 0.02, "isotope": "2H", "quadrupole_coupling_size_MHz": 0.213, "highest_NQR_line_MHz": 0.161}, "H6": {"Vzz_1e21_V_per_m2": 3.02, "asymmetry": 0.11, "isotope": "2H", "quadrupole_coupling_size_MHz": 0.209, "highest_NQR_line_MHz": 0.162}, "H7": {"Vzz_1e21_V_per_m2": 3.22, "asymmetry": 0.14, "isotope": "2H", "quadrupole_coupling_size_MHz": 0.222, "highest_NQR_line_MHz": 0.174}, "H8": {"Vzz_1e21_V_per_m2": 3.79, "asymmetry": 0.1, "isotope": "2H", "quadrupole_coupling_size_MHz": 0.262, "highest_NQR_line_MHz": 0.203}, "P1": {"Vzz_1e21_V_per_m2": 0.62, "asymmetry": 0.71}, "P2": {"Vzz_1e21_V_per_m2": -1.07, "asymmetry": 0.28}, "O1": {"Vzz_1e21_V_per_m2": 9.05, "asymmetry": 0.45, "isotope": "17O", "quadrupole_coupling_size_MHz": 5.6, "highest_NQR_line_MHz": 1.62}, "O2": {"Vzz_1e21_V_per_m2": -13.1, "asymmetry": 0.72, "isotope": "17O", "quadrupole_coupling_size_MHz": 8.12, "highest_NQR_line_MHz": 2.25}, "O3": {"Vzz_1e21_V_per_m2": 9.82, "asymmetry": 0.35, "isotope": "17O", "quadrupole_coupling_size_MHz": 6.08, "highest_NQR_line_MHz": 1.78}, "O4": {"Vzz_1e21_V_per_m2": 9.76, "asymmetry": 0.43, "isotope": "17O", "quadrupole_coupling_size_MHz": 6.04, "highest_NQR_line_MHz": 1.75}, "O5": {"Vzz_1e21_V_per_m2": 9.66, "asymmetry": 0.25, "isotope": "17O", "quadrupole_coupling_size_MHz": 5.98, "highest_NQR_line_MHz": 1.77}, "O6": {"Vzz_1e21_V_per_m2": 9.64, "asymmetry": 0.4, "isotope": "17O", "quadrupole_coupling_size_MHz": 5.97, "highest_NQR_line_MHz": 1.74}, "O7": {"Vzz_1e21_V_per_m2": 11.7, "asymmetry": 0.68, "isotope": "17O", "quadrupole_coupling_size_MHz": 7.23, "highest_NQR_line_MHz": 2.02}, "O8": {"Vzz_1e21_V_per_m2": 7.79, "asymmetry": 0.57, "isotope": "17O", "quadrupole_coupling_size_MHz": 4.82, "highest_NQR_line_MHz": 1.37}, "O9": {"Vzz_1e21_V_per_m2": 9.41, "asymmetry": 0.32, "isotope": "17O", "quadrupole_coupling_size_MHz": 5.82, "highest_NQR_line_MHz": 1.71}, "O10": {"Vzz_1e21_V_per_m2": 9.72, "asymmetry": 0.23, "isotope": "17O", "quadrupole_coupling_size_MHz": 6.02, "highest_NQR_line_MHz": 1.79}, "O11": {"Vzz_1e21_V_per_m2": 10.0, "asymmetry": 0.21, "isotope": "17O", "quadrupole_coupling_size_MHz": 6.19, "highest_NQR_line_MHz": 1.84}, "O12": {"Vzz_1e21_V_per_m2": 9.85, "asymmetry": 0.53, "isotope": "17O", "quadrupole_coupling_size_MHz": 6.09, "highest_NQR_line_MHz": 1.74}, "O13": {"Vzz_1e21_V_per_m2": -13.2, "asymmetry": 0.66, "isotope": "17O", "quadrupole_coupling_size_MHz": 8.15, "highest_NQR_line_MHz": 2.28}, "O14": {"Vzz_1e21_V_per_m2": 10.6, "asymmetry": 0.78, "isotope": "17O", "quadrupole_coupling_size_MHz": 6.58, "highest_NQR_line_MHz": 1.8}}}, "structure": {"cell": {"a": 7.403, "b": 7.625, "c": 9.886, "alpha": 68.37, "beta": 69.69, "gamma": 65.15}, "sites": [["Cu", "1a", 0, 0, 0], ["Al", "2i", 0.2446, 0.5019, 0.2429], ["Al", "2i", 0.2446, 0.8155, 0.7262], ["Al", "2i", 0.2866, 0.1751, 0.7514], ["H", "2i", 0.0131, 0.6567, 0.0838], ["H", "2i", 0.1297, 0.9337, 0.2594], ["H", "2i", 0.175, 0.1641, 0.5437], ["H", "2i", 0.1463, 0.151, 0.1771], ["H", "2i", 0.3462, 0.8152, 0.9503], ["H", "2i", 0.3501, 0.8833, 0.4073], ["H", "2i", 0.4052, 0.0839, 0.3317], ["H", "2i", 0.4296, 0.3011, 0.4291], ["P", "2i", 0.1595, 0.6131, 0.5406], ["P", "2i", 0.3499, 0.3854, 0.9434], ["O", "2i", 0.0119, 0.7201, 0.1534], ["O", "2i", 0.0623, 0.0677, 0.2012], ["O", "2i", 0.0659, 0.3648, 0.387], ["O", "2i", 0.1981, 0.6565, 0.3703], ["O", "2i", 0.2148, 0.5898, 0.8665], ["O", "2i", 0.2132, 0.7721, 0.5656], ["O", "2i", 0.235, 0.0752, 0.6278], ["O", "2i", 0.2651, 0.9143, 0.8767], ["O", "2i", 0.2715, 0.3557, 0.1137], ["O", "2i", 0.2993, 0.4031, 0.6044], ["O", "2i", 0.3293, 0.2204, 0.9043], ["O", "2i", 0.4237, 0.6321, 0.0984], ["O", "2i", 0.4248, 0.9565, 0.3156], ["O", "2i", 0.4646, 0.2921, 0.3269]], "relaxed_in": "r²SCAN+U (U = 3 eV on Cu)", "starting_structure": "a measured one from the Crystallography Open Database"}, "ground_state": {"method": "r²SCAN+U", "program": "dft", "energy_above_hull_meV_per_atom": 0, "magnetic_order": "ferromagnetic", "kind_of_order_is_decided_in_this_method": false}, "notes_on_the_results": {"notes": ["By Löwdin's projections, Cu's d orbitals hold 9.27 electrons, and dxy + dx²−y² − (dxz + dyz)/2 − dz² is −0.64, with z along the axis of Vzz. These counts move charge from anions to cations, so they compare only between sites with like neighbours, and to about 0.03 electron. A positive imbalance makes Vzz more positive, but uneven p orbitals, which aren't counted, often outweigh it.", "The remaining notes are on the crystal's structure and ground state.", "Learned potentials relaxed some other structures of this formula and put them higher, and DFT didn't calculate them, so one may still be lower.", "The magnetic order is undecided, since the lowest states are too close to rank with confidence. The spins lie 7.4 Å or more apart and hardly couple, so they would be paramagnetic at all but the lowest temperatures.", "The electrons with a U may settle in several states, and this is the lowest that a search found in this cell."]}, "run_times": {"this_property": ["r²SCAN+U single point with electric field gradients (55 atoms, 96 k-points, spin-polarised): 2.5 min on 16 vCPUs (Intel Xeon).", "r²SCAN+U single point (55 atoms, 96 k-points, spin-polarised): 3.4 min on 16 vCPUs (Intel Xeon).", "Together these used 95 vCPU-minutes."]}}